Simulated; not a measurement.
{"formula": "Na3Ti2VTe6", "space_group": "C2/m", "property": "effective masses", "method": {"name": "r²SCAN+rVV10 without spin–orbit coupling or phonons, as the bare bands' conductivity masses, averaged over each edge's carriers at 300 K", "program": "The DFT code and BoltzTraP2 26.3.1", "known_error": "We have no test on magnets, whose masses depend strongly on the functional."}, "notes": ["A carrier's mass is the harmonic mean over directions.", "The distance to the next band is the least at one k-point, among the states within 0.1 eV of the edge.", "A density-of-states mass is that of one band with both spins which would hold as many carriers.", "The moments are held in their order, which a real crystal may have lost at 300 K. Another order, even of nearly the same energy, can halve or double a heavy mass.", "Values are capped at 50 mₑ. A heavier mass is only rough, and the interpolation's noise can make it far too light.", "Coordinates of k are in the reciprocal axes of the conventional cell.", "The remaining notes are on the crystal's structure and ground state.", "The ground state's two gaps alone don't show whether spin–orbit coupling has inverted the bands.", "r²SCAN+rVV10 can choose the wrong magnetic order, or give one to a crystal that really has none."], "caution": "Some of these results are doubtful; see the notes after them.", "structure": {"cell": {"a": 6.946, "b": 12.202, "c": 7.808, "beta": 107.36}, "sites": [["Na", "2a", 0, 0, 0], ["Na", "4g", 0, 0.3244, 0], ["Ti", "4h", 0, 0.1492, 0.5], ["V", "2d", 0, 0.5, 0.5], ["Te", "4i", 0.2484, 0, 0.7282], ["Te", "8j", 0.2336, 0.3305, 0.7058]], "relaxed_in": "r²SCAN+rVV10", "starting_structure": "a calculated one from the Alexandria database"}, "values": {"electron_mass_mₑ": 1.8, "electron_masses_by_direction_mₑ": {"along a": 1.0, "along b": 1.6, "normal to the ab plane": "over 50"}, "electron_density_of_states_mass_mₑ": 1.9, "effective_density_of_conduction_states_at_300_K_per_cm3": 6.4e+19, "conduction_bottom_at": "zone-boundary point k = (0, 1, 0.5)", "distance_to_the_next_conduction_band_of_its_spin_eV": 0.17, "distance_to_the_conduction_bottom_of_the_other_spin_eV": 0.25, "hole_mass_mₑ": 1.4, "hole_masses_by_direction_mₑ": {"at 2° from a": 0.62, "at 2° from the normal to the ab plane": 2.6, "along b": 5.3}, "hole_density_of_states_mass_mₑ": 1.9, "effective_density_of_valence_states_at_300_K_per_cm3": 6.5e+19, "valence_top_at": "zone-boundary point k = (0, 1, 0)", "distance_to_the_next_valence_band_of_its_spin_eV": 0.02, "distance_to_the_valence_top_of_the_other_spin_eV": 0.06}, "ground_state": {"method": "r²SCAN+rVV10", "program": "dft", "energy_above_hull_meV_per_atom": 0, "magnetic_order": "ferromagnetic", "kind_of_order_is_decided_in_this_method": false}, "notes_on_the_results": {"notes": ["Spin–orbit coupling, which is left out, takes much of r²SCAN+rVV10's gap, so the real masses may be far from these, and even several times lighter.", "Electrons, whose edge lies at the zone-boundary point k = (0, 1, 0.5): 1.02 mₑ along a, 1.58 along b and 100 normal to the ab plane, with a harmonic mean of 1.84. Their density-of-states mass, that of one band with both spins which would hold as many carriers as all their valleys do, is 1.87 mₑ. At the edge's own wavevector, the next band of its spin lies 0.28 eV higher. Among the states within 0.1 eV of the edge, that vertical distance falls to about 0.17 eV. The other spin's edge lies about 0.25 eV higher.", "HSE06 puts the conduction bottom at zone-boundary point k = (0, 1, 0), so the electrons' masses may differ from these.", "HSE06 puts the valence top at Γ, so the holes' masses may differ from these.", "The gap of these bands, 0.25 eV, is well under HSE06's, 0.43, but HSE06 can overstate the gaps of such compounds, so either may be the nearer.", "The real crystal may be a metal, without these band edges.", "The remaining notes are on the crystal's structure and ground state.", "The magnetic order is undecided, since the lowest states are too close to rank with confidence.", "Calculated moments can open a gap as narrow as this crystal's in one that is really a metal, as r²SCAN's do in TaSe₂, though a real gap may also be wider."]}, "run_times": {"this_property": ["r²SCAN+rVV10 single point with band energies, 6 runs (12 atoms, 160 k-points, spin-polarised): from 19 s (bands at 55 k-points) to 78 s (bands at 320 k-points) on 16 vCPUs, summing to 4.8 min.", "BoltzTraP2, band interpolation and Boltzmann transport (12 atoms, 13 bands, 693 irreducible k-points): 41 s on 4 vCPUs (AMD EPYC).", "Together these used 80 vCPU-minutes."]}}